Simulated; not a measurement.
{"formula": "Al2GeO5", "space_group": "Pnnm", "property": "point defect", "of": {"defect": "O vacancy", "site": ["O", "4g", 0.0717, 0.1387, 0]}, "method": {"name": "r²SCAN supercell at one k-point, searched from several starting structures in PBEsol, corrected for its size, and set against HSE06's band edges", "program": "VASP 6.6.1, with our DFT code for the band edges and the permittivity, and pydefect 0.10.1 for the correction", "known_error": "Seven anion vacancies' levels were 0.6 eV from measured ones on average; formation energies were 0.5 eV off for Schottky and Frenkel pairs, nearly all in halides, and a like calculation of neutral oxygen vacancies was 0.8 eV off."}, "notes": ["The remaining notes are on the crystal's structure and ground state.", "The gap in r²SCAN is typically 20 to 30% too narrow, by our tests."], "caution": "Some of these results are doubtful; see the notes after them.", "structure": {"cell": {"a": 7.933, "b": 8.049, "c": 5.664}, "sites": [["Al", "4e", 0, 0, 0.2431], ["Al", "4g", 0.1287, 0.3621, 0], ["Ge", "4g", 0.2461, 0.7531, 0], ["O", "4g", 0.0717, 0.1387, 0], ["O", "4g", 0.0973, 0.5969, 0], ["O", "4g", 0.4328, 0.6359, 0], ["O", "8h", 0.2281, 0.8775, 0.2511]], "relaxed_in": "r²SCAN", "starting_structure": "a calculated one from the Alexandria database"}, "values": {"host_band_gap_eV": 5.7, "stable_charges": [2, 1, 0], "further_charges_may_be_stable": true, "transition_levels": [{"charges": "+2/+1", "above_valence_band_eV": 2.47, "below_conduction_band_eV": 3.23}, {"charges": "+1/0", "above_valence_band_eV": 2.65, "below_conduction_band_eV": 3.05}], "formation_energy_with_fermi_level_at_valence_band_top_eV": {"+2": -4.1, "+1": -1.62, "0": 1.02}, "formation_energy_with_fermi_level_in_mid_gap_eV": 1.02, "growth_for_these_energies": {"favours_the_defect": "most", "chemical_potentials_from_elements_at_0_K_eV": {"O": -2.73}, "in_equilibrium_with": ["the phases into which the crystal would decompose, in its place", "elemental Ge", "solid Al₂O₃ from the Materials Project"]}, "opposite_growth": {"chemical_potentials_from_elements_at_0_K_eV": {"O": -1.1}, "in_equilibrium_with": ["the phases into which the crystal would decompose, in its place", "O₂ gas at 1000 K and 1 bar"], "adds_to_formation_energy_eV": 1.63}, "unpaired_electrons": {"+2": 0, "+1": 1, "0": 0}, "capture_of_a_carrier": {"charge_before": 1, "captures": "electron", "zero_phonon_line_eV": 3.05, "relaxation_energy_eV": 1.63, "mean_phonon_energy_meV": 59, "huang_rhys_factor": 27.7, "classical_barrier_to_nonradiative_capture_eV": 0.31, "emission_peak_if_radiative_eV": 1.42, "emission_width_at_300_K_eV": 0.81}}, "ground_state": {"method": "r²SCAN", "program": "our DFT code", "energy_above_hull_meV_per_atom": 22, "magnetic_order": "none"}, "notes_on_the_results": {"notes": ["The perfect crystal gains by a distortion that a defect or a carrier set off in another calculation, so it is probably unstable at 0 K, and these numbers are for the undistorted form.", "Charges from +2 to 0 were calculated, in a supercell of 64 atoms whose images lie 9.7 Å apart. There, at one mean-value k-point, away from Γ, VASP relaxed ten defect structures with PBEsol, and then, with r²SCAN, the best at each charge that the defect held. A relaxation stops, often at its first step in the second functional, once it is predicted to gain under 4 meV more in the first or 8 meV in the second, and that gain is counted. One that runs out of steps may have up to 50 meV left. The size correction (after Kumagai and Oba) uses a static permittivity of 5.9 to 8.4 by axis. Of three sites it is on the one that is lowest at a charge of +2, by 1.56 and 1.85 eV in PBEsol. Its other charges were started only there, and on another site its levels may differ. Of the four sites that O has, only three were calculated.", "Aligned by the mean electrostatic potential, HSE06's valence-band top lies 0.89 eV below r²SCAN's, and its conduction-band bottom 0.28 eV above r²SCAN's, whose gap is 4.54 eV with the supercell's settings. Unless it is said below, a deep level stays put while those edges move, so its depth changes by that edge's shift.", "At a charge of +2, one O atom nearby moves 1.8 Å, to lie between two empty sites, and then has 1 Al at 1.80 Å and 1 Ge at 1.94 Å. At a charge of +1, with one unpaired electron and 60% of the atoms' spin on one Ge and one O, one O atom nearby moves 2.3 Å, into the empty site (so that the vacancy is then on that atom's site), and then has 3 Al at 1.77 to 1.94 Å. At a charge of 0, one O atom nearby moves 2.5 Å, into the empty site (so that the vacancy is then on that atom's site), and then has 3 Al at 1.77 to 1.88 Å.", "These energies put the crystal 10 meV per atom above its competing phases of other formulas, which is within the functional's error, so it is taken as level with them, which narrows the chemical potentials' range or fixes them.", "At a charge of +1 the defect can capture an electron from the conduction-band bottom, which frees 3.05 eV. The atoms then move, by 3.2 amu^½ Å in mass-weighted distance, and give 1.63 eV to phonons, so the emission peaks at 1.42 eV. Of that relaxation, 0.40 eV is the correction for the cell's size, mostly for the ions' polarisation beyond it. The motion and its forces are only those within the cell. By the forces that set off that motion, the phonons' mean energy is 59 meV, and so the Huang–Rhys factor is 28. That makes the band 0.73 eV wide at half its height in the cold, and 0.81 eV at 300 K. The two states' parabolas cross 0.31 eV up, which is the classical barrier to capture without light. Any error in HSE06's gap passes into these energies. Stiff modes rule the phonons' mean energy, so the Huang–Rhys factor is a lower bound. In our tests in GaN, this method's emission peaks were 0.15 to 0.9 eV too low.", "No run was made at a negative charge, since the search stops where PBEsol shows no level of the defect's own for more electrons, so such a state isn't ruled out.", "O₂ is taken as no richer than at 1000 K and 1 bar, and all else is at 0 K. With the Fermi level less than 2.05 eV above the valence-band top its energy is below zero, so it would form until it had pushed the Fermi level back.", "The charge +1 is stable by only 0.09 eV, which is within this method's error, so it may not be stable at all. At a charge of +1 and 0 the vacancy has moved from the site that is named to a neighbouring one, which may be of another kind. Only the nearest neighbours are listed, so longer bonds may be left out. HSE06 often makes so wide a gap too narrow, by a few tenths of an eV or, in the widest, by over 2 eV, so levels may lie further from one edge or both than is given, and one just inside the true gap may be missed. The edges' error also passes into the formation energies of charged states, and of those with a shallow or localised carrier.", "The remaining notes are on the crystal's structure and ground state.", "The crystal lies 22 meV per atom above another structure of this formula, one built by analogy with a form of Al₂SiO₅, in space group P-1."]}, "run_times": {"this_property": ["Our DFT code, r²SCAN single point (32 atoms, 24 k-points): 12 s on 4 vCPUs (AMD EPYC).", "Our DFT code, HSE06 single point (32 atoms, 16 k-points): 57 s on 16 vCPUs (AMD EPYC).", "Our DFT code, r²SCAN single point with band energies (32 atoms, 54 k-points, bands at 4 k-points): 18 s on 4 vCPUs (AMD EPYC).", "Our DFT code, r²SCAN DFPT Γ-point phonons, permittivity and Born charges with their ground state (32 atoms, 24 k-points, further k-points of its own for the field's response): 73 s on 16 vCPUs (AMD EPYC).", "pydefect, finite-size charge corrections, 10 runs: 3 to 4 s each on 4 vCPUs (AMD EPYC), summing to 31 s.", "Its runs, timed or not, include those on the perfect crystal, and any on an element, but not those behind its hull of competing phases."]}}